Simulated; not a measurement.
{"formula": "Y4CoSn", "space_group": "C2/c", "property": "magnetic ground state among collinear orders", "method": {"name": "r²SCAN", "program": "dft", "known_error": "On metals of V to Ni other than oxides and halides in our tests, it told rightly whether a magnet has a net moment or is an antiferromagnet in 82 of 96, made strong magnets' net moments 14% too large on average, and gave moments to 13 of 22 that have no magnetic order. Its competing phases and elements may have used any of our builds. Put on one zero, their energies agreed within 0.13 meV per atom in nine of ten, but about one magnetic run in fifty ended in another state."}, "notes": ["The moments are spins alone, and a site's is that within a sphere whose radius is about 0.4 of its atom's shortest bond.", "A label such as Y1 counts that element's sites, in the structure's order.", "The values with spin–orbit coupling rest on a further run, with no atom moved and the spins started along c. All the others leave it out.", "r²SCAN puts the magnetic metals Cr, Fe and Co too low in energy beside many of their compounds, so one that has been made can seem unstable, most of all where that element is among its competing phases.", "Plain r²SCAN's moments in the antiferromagnetic metals that we tested were about right where the measured ones are large, but 1 to 2 μB too high where those are about 2 μB or less. Plain r²SCAN also gives moments, small or large, to many metals that have no magnetic order."], "caution": "Some of these results are doubtful; see the notes after them.", "values": {"magnetic_order": "antiferromagnetic", "kind_of_order_is_decided_in_this_method": true, "net_moment_μB_per_formula_unit": 0.0, "site_moments_μB": {"Y1": [0.12, -0.12], "Y2": [0.18, -0.18], "Co": [1.15, -1.15]}, "with_spin_orbit": {"sizes_of_spin_moments_μB": {"Y": 0.15, "Co": 1.12}}, "without_it_on_the_same_k_points": {"sizes_of_spin_moments_μB": {"Y": 0.15, "Co": 1.13}}, "list_of_orders": [{"order": "the ground state's order (spins opposed in none of the Co–Co pairs at 3.07 Å and all at 7.83 Å)", "energy_meV_per_magnetic_atom": -17.9}, {"order": "spins opposed in none of the Co–Co pairs at 3.07 Å and half at 7.83 Å", "energy_meV_per_magnetic_atom": -1.7}, {"order": "parallel spins on Co", "energy_meV_per_magnetic_atom": 0}, {"order": "spins opposed in all of the Co–Co pairs at 3.07 Å and none at 7.83 Å", "energy_meV_per_magnetic_atom": 62}]}, "structure": {"cell": {"a": 8.637, "b": 13.054, "c": 6.159, "beta": 109.4}, "sites": [["Y", "8f", 0.1068, 0.1674, 0.0505], ["Y", "8f", 0.2172, 0.4257, 0.3849], ["Co", "4e", 0, 1.0003, 0.25], ["Sn", "4e", 0, 0.6265, 0.25]], "relaxed_in": "r²SCAN", "starting_structure": "a calculated one from the Alexandria database"}, "ground_state": {"method": "r²SCAN", "program": "dft", "energy_above_hull_meV_per_atom": 82}, "notes_on_the_results": {"notes": ["By their coarse meshes of k-points, the list's energies can be several meV off.", "Spins are parallel out to 6.16 Å, and opposed in all of the Co–Co pairs at 7.83 Å and in all at 7.87 Å. The spins form alternating (010) layers, 6.5 Å apart.", "This is the lowest state found from ten collinear starts. The list's distances and energies, per Co, are from rougher runs with fewer k-points, on the structure relaxed from parallel spins. With the two compared states relaxed and with the full k-points, this state lies 16.5 meV per Co below the state whose large Co spins are parallel. The list leaves out further states, from +67 up."]}}